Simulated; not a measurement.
{"title": "Selective deposition: binding and first reactions of SiMe₂(C₂H₄CF₃)(NMe₂) [(dimethylamino)dimethyl(3,3,3-trifluoropropyl)silane] on bare W(110)", "notation": "A star marks what is bound to the surface. Me is methyl, C₂H₄CF₃ is 3,3,3-trifluoropropyl and NMe₂ is dimethylamido.", "series": [{"series": "Selective deposition: SiMe₂(C₂H₄CF₃)(NMe₂) [(dimethylamino)dimethyl(3,3,3-trifluoropropyl)silane] on each surface", "what_changes": "the surface"}, {"series": "Selective deposition: each inhibitor on bare W(110)", "what_changes": "the inhibitor"}], "method": {"slab": "The slab was cut from the bulk crystal, with 4 atomic layers. The lowest 2 are held at the bulk's places. For this record DFT relaxed all but the 32 held atoms of the slab's 64 (W₆₄), in a periodic cell of 10.95 by 10.95 Å at 109° (1.13 nm²) that is 30 Å high.", "dft": "Plane-wave PAW DFT, with a cutoff of 570 eV (around which the plane waves fade out), a 3×3 mesh of k-points centred on Γ, Gaussian smearing of 0.2 eV and a dipole correction. Each gas is one molecule in a box, at the same cutoff. Structures were converged on r²SCAN+rVV10's own forces, to 0.03 eV/Å unless a doubt says otherwise, by our optimiser, in which a learned potential only chooses the next point. Each energy is then a single point with a search for lower electronic states, magnetic ones included. The values in optB88-vdW, rev-vdW-DF2 and RPBE are such single points on r²SCAN+rVV10's structures, and not those methods' own minima or saddles. RPBE has no dispersion term, so can put a state that dispersion binds, as it does a large adsorbed molecule, far too high.", "search_for_poses": "Poses of the whole molecule were proposed by the learned potential PET-MAD-S 1.6.0 and another learned potential, from 240 starts and by brief heating. DFT relaxed 6 of the lowest. The bound state is the lowest that stayed whole, of those and of the reactions' own starts, and a lower one may exist.", "search_for_reactions": "The sorts of reaction were chosen by rule, from the molecule's groups and the face's sites. Each was searched with the potential PET-MAD (PET-MAD-S 1.6, learned from r²SCAN without spin), with D3(BJ) added, from many docked starts at a few sites of each kind and from the lowest poses, by climbing from half-made bonds and by driving them. DFT followed the likeliest paths of the likeliest sorts, going by their tops and by how firmly their products are held. A product is its own path's, and a lower one may lie at another site. A saddle has a negative curvature in DFT, and was followed down on both sides. No barrier was searched for between the gas, the bound state and a path's own start. A lower path, or another reaction altogether, may exist.", "warnings": "The optimiser's points go through the program's interface for dynamics, which can warn of a trajectory's energy whenever the search jumps to an unrelated structure. A real change of electronic state at a given structure shows against its single point, and is then listed as a doubt.", "states": "All of these are r²SCAN+rVV10's, unless a key names another method. An atom's number is its place in the cell, and a bonded neighbour is any atom within about 1.3 times the sum of the covalent radii, which at a saddle can be a mere contact. Energies count from the surface before the step, with any arriving gas far away. An imaginary wavenumber is from DFT's curvature along a direction that the optimiser's model gave, so its size is a lower limit. Where a molecule has no bound empty level, its LUMO is a state of its box. A d band's centre is taken from 10 eV below the Fermi level to 5 eV above. The dipole is the whole cell's, and is positive where its positive end is on top. Lists of vibrations hold the other atoms still, and so can give a smaller imaginary one. Positions are those of the molecule and the atoms that hold it, with the vacuum along +z."}, "known_errors": ["This method's transition states missed our check against measurements: r²SCAN+rVV10 put 18 of 19, mostly of small molecules on silicon and metals, lower against the gas than experiments do, and was off by 0.38 eV on average (76% of their mean size, or 3.7 decades in a rate at 250 °C), and rev-vdW-DF2 by 0.30 eV (59%). A second check judged r²SCAN+rVV10's mean errors by pass marks that we fixed beforehand. Its measurements are mostly of small molecules, and its desorptions mostly of weakly bound ones, near 200 K. The 55 free-energy barriers to desorption from metals were 22% off, mostly too high, which passes, but is no better than guessing one value for all (rev-vdW-DF2 was 30% off, mostly too low, and misses). Without Au and Ag r²SCAN+rVV10's error is 32%, which would miss. The 31 on bare oxides and graphite were 18% off, which passes (rev-vdW-DF2 was 29% off, and misses). The 20 prefactors of desorption were 1.5 decades off, mostly too high, which only just passes, but is no better than guessing one value for all. The 16 free-energy barriers to a first reaction on metals were 26% off, mostly too low, which misses (rev-vdW-DF2 was 26% off, mostly too low, and misses). The 14 free-energy barriers to a layer's decomposition on metals were 51% off, mostly too high, which misses, and is no better than guessing one value for all (rev-vdW-DF2 was 50% off, and misses). The worst was four times too high, in a perfect layer that left its fragments no free site, and 3 more layers gave no value. The 10 chances that a precursor reacts at a collision were 4.2 decades off, too high in 8, which misses, and is no better than guessing one value for all (rev-vdW-DF2 was 4.0 decades off, too high in 8, and misses). About half of those references are our estimates from the dose that saturates a face, whereas the calculation is for its best site. The 12 chances that H₂ or CH₄ reacts at a collision with a metal were 1.6 decades off, too high in 12, which passes (rev-vdW-DF2 was 1.0 decades off, too high in 10, and passes). The 43 full layers' densities were 27% off, which misses. On metals the outcome was right for 42 of 43 molecules that react on heating, and 18 of 27 that leave whole, which misses. Another 5 of its slowest cases hadn't ended. No rate was checked for a precursor of Mo, Ru or Hf, on a native oxide, or for any precursor on a layer.", "In r²SCAN+rVV10, 39 bound states moved by 0.02 eV on average (1% of the binding), and by 0.2 eV at most. The tops of 34 fastest reactions moved by 0.11 eV (11% of the barrier): four were lower by 0.1 to 0.5 eV, and three were higher, the worst by 0.8 and 1.2 eV. Once a slower reaction's top fell by 0.5 eV, which made it the fastest. Both searches share their potentials and their rules for sites, so they can miss the same path.", "Outside the rates, energies are electronic ones, extrapolated to no smearing, with no zero-point, thermal or entropy terms and no spin–orbit coupling. They hold for this slab and coverage, and the slab's size wasn't varied for this case.", "The face is one ideal slab, without steps, defects or impurities other than any that its description names, and it carries one such molecule in each cell.", "These are calculated steps on ideal slabs, and no forecast of whether or where a film grows, even where the methods agree. A rule that we built on such steps called 22 of 50 published cases of selective deposition rightly (44%), where always saying “no selectivity” gets 25."], "binding": {"value": {"quantity": "adsorption energy, which is negative where it binds. With its sign turned it's the barrier to desorption, if none lies in the way of adsorption", "eV": {"r²SCAN+rVV10": -1.53, "optB88-vdW": -1.3, "rev-vdW-DF2": -1.21, "RPBE": 0.74}, "agreement": "The slab's 3 methods with dispersion agree on the sign, and span 0.32 eV, or 21% of r²SCAN+rVV10's value. RPBE, without dispersion, has the opposite sign to r²SCAN+rVV10."}, "relaxed_poses_above_the_lowest_in_r²SCAN+rVV10_eV": "0.00 (it reacted), 0.00 (it reacted), 0.77, 0.77, 0.82, 1.10. These are the relaxations' own energies, before any search for a lower magnetic state.", "held_by": "1 bond between its N and the face's W", "shortest_distances_Å": {"its N to the face's W": 2.43}, "its_most_stretched_bond": "Si–N, by 6%", "states": {"the surface alone": {"bonded_neighbours_Å": {"W52": "10 W at 2.68 to 3.16", "W56": "10 W at 2.68 to 3.16"}, "bader_charges_e": {"W52": -0.06, "W56": -0.06}, "work_function_eV": 4.99, "d_band_centres_from_the_fermi_level_eV": {"W52": -0.2, "W56": -0.2}, "dipole_e_Å": 0.06}, "the free molecule": {"bonded_neighbours_Å": {"Si65": "N85 1.73, C70 1.87, C66 1.87, C79 1.88", "H71": "C70 1.09", "N85": "C86 1.45, C84 1.45, Si65 1.73"}, "bader_charges_e": {"Si65": 3.01, "H71": 0.0, "N85": -1.52}, "homo_lumo_gap_eV": {"r²SCAN+rVV10": 4.96}}, "the bound molecule": {"bonded_neighbours_Å": {"W52": "10 W at 2.68 to 3.19", "W56": "N85 2.43, 10 W at 2.74 to 3.20", "Si65": "N85 1.83, C70 1.86, C66 1.88, C79 1.88", "H71": "C70 1.11", "N85": "C84 1.48, C86 1.49, Si65 1.83, W56 2.43"}, "bader_charges_e": {"W52": -0.01, "W56": 0.19, "Si65": 2.97, "H71": -0.02, "N85": -1.44, "sum over the atoms from the gas": -0.14}, "work_function_eV": 3.66, "dipole_e_Å": 0.89}}, "vibrations": {"method": "r²SCAN+rVV10, harmonic, with imaginary wavenumbers written as negative", "moving_atoms": "C7H16F3NSi", "zero_point_energy_less_the_reactants_eV": -0.02, "wavenumbers_per_cm": [3114, 3102, 3099, 3093, 3089, 3060, 3025, 3023, 3017, 3001, 2996, 2993, 2880, 2867, 2815, 2806, 1502, 1488, 1464, 1455, 1454, 1445, 1444, 1429, 1422, 1411, 1394, 1384, 1372, 1320, 1278, 1252, 1248, 1220, 1210, 1186, 1141, 1107, 1106, 1070, 1043, 1031, 1008, 893, 884, 840, 834, 799, 766, 748, 740, 691, 658, 642, 632, 586, 548, 529, 461, 405, 381, 366, 359, 348, 323, 280, 270, 256, 242, 233, 208, 182, 175, 159, 137, 130, 90, 88, 80, 54, 48, 40, 31, 20]}, "positions_Å": "W52 4.56 2.57 12.65; W56 7.30 2.59 12.78; Si65 6.27 3.13 16.19; C66 6.57 2.66 17.99; H67 6.33 1.61 18.19; H68 5.89 3.26 18.60; H69 7.58 2.85 18.34; C70 4.59 2.47 15.77; H71 4.10 2.98 14.92; H72 4.57 1.39 15.59; H73 3.91 2.66 16.61; F74 5.91 7.36 17.87; C75 5.19 7.14 16.75; F76 3.99 7.72 16.95; F77 5.80 7.81 15.76; C78 5.05 5.67 16.46; C79 6.38 5.00 16.11; H80 4.57 5.23 17.34; H81 4.34 5.58 15.62; H82 6.73 5.37 15.14; H83 7.15 5.32 16.83; C84 8.88 2.96 15.59; N85 7.58 2.36 15.18; C86 7.66 0.92 15.55; H87 9.70 2.45 15.06; H88 8.91 4.02 15.36; H89 9.07 2.80 16.66; H90 6.71 0.42 15.35; H91 7.94 0.79 16.60; H92 8.46 0.43 14.96"}, "reactions": [{"sort": "scission of one of its C–H bonds", "equation": "SiMe₂(C₂H₄CF₃)(NMe₂) → C₇H₁₅F₃NSi* + H*, by C–H scission", "reacting_bonds": {"where_the_path's_search_began": "at a C bonded to three H and one Si, over one W atom", "bonds_to_break": ["C70–H71"], "pairs_that_the_search_drew_together": ["H71–W53", "C70–W53"]}, "outcome": "One saddle was found on the path. The product has a lower form, which a learned potential found and DFT relaxed, and the way to it wasn't calculated. The reaction energy is that form's.", "values": [{"quantity": "barrier, from the bound molecule to the highest saddle", "eV": {"r²SCAN+rVV10": 0.32, "optB88-vdW": 0.43, "rev-vdW-DF2": 0.34, "RPBE": 0.54}, "agreement": "The slab's 3 methods with dispersion span 0.11 eV, or 34% of r²SCAN+rVV10's value."}, {"quantity": "energy of the highest saddle, from the reactants apart", "eV": {"r²SCAN+rVV10": -1.22, "optB88-vdW": -0.87, "rev-vdW-DF2": -0.87, "RPBE": 1.28}, "agreement": "The slab's 3 methods with dispersion agree on the sign, and span 0.35 eV, or 29% of r²SCAN+rVV10's value. RPBE, without dispersion, has the opposite sign to r²SCAN+rVV10."}, {"quantity": "reaction energy with all the products on the surface, from the reactants apart", "eV": {"r²SCAN+rVV10": -2.58, "optB88-vdW": -2.06, "rev-vdW-DF2": -2.12, "RPBE": -0.02}, "agreement": "The slab's 3 methods with dispersion agree on the sign, and span 0.52 eV, or 20% of r²SCAN+rVV10's value."}], "states": [{"state": "the path's start", "is": "a minimum", "energy_eV": -1.53, "lengths_Å": {"C70–H71": 1.11, "H71–W53": 2.35, "C70–W53": 3.12}, "bonded_neighbours_Å": {"W53": "10 W at 2.68 to 3.19", "C70": "H72 1.09, H73 1.10, H71 1.11, Si65 1.86", "H71": "C70 1.11"}, "bader_charges_e": {"W53": -0.02, "C70": -0.81, "H71": -0.02, "sum over the atoms from the gas": -0.14}, "work_function_eV": 3.67, "dipole_e_Å": 0.88, "other_bonds_since_the_reactants": "W49–N85 formed"}, {"state": "the saddle", "is": "a saddle", "energy_eV": -1.22, "lengths_Å": {"C70–H71": 1.38, "H71–W53": 1.84, "C70–W53": 2.45}, "imaginary_wavenumber_per_cm": 933, "bonded_neighbours_Å": {"W53": "H71 1.84, C70 2.45, 10 W at 2.74 to 3.20", "C70": "H72 1.09, H73 1.10, H71 1.38, Si65 1.86, W53 2.45", "H71": "C70 1.38, W53 1.84"}, "bader_charges_e": {"W53": 0.22, "C70": -1.01, "H71": -0.1, "sum over the atoms from the gas": -0.44}, "work_function_eV": 3.74, "dipole_e_Å": 0.84, "other_bonds_since_the_reactants": "W49–N85 formed"}, {"state": "the path's end", "is": "a minimum", "energy_eV": -2.22, "lengths_Å": {"C70–H71": 2.4, "H71–W53": 2.09, "C70–W53": 2.22}, "bonded_neighbours_Å": {"W53": "H71 2.09, C70 2.22, 10 W at 2.74 to 3.25", "C70": "H72 1.10, H73 1.10, Si65 1.82, W53 2.22", "H71": "W57 1.87, W58 1.94, W53 2.09"}, "bader_charges_e": {"W53": 0.43, "C70": -1.2, "H71": -0.48, "sum over the atoms from the gas": -1.03}, "work_function_eV": 3.87, "dipole_e_Å": 0.76, "other_bonds_since_the_reactants": "W49–N85, W57–H71 and W58–H71 formed"}, {"state": "the settled product", "bonded_neighbours_Å": {"W53": "C70 2.31, 10 W at 2.66 to 3.21, Si65 3.14", "C70": "H73 1.12, H72 1.15, Si65 1.89, W54 2.29, W53 2.31, W58 2.66", "H71": "W58 1.90, W62 2.04, W57 2.06"}, "bader_charges_e": {"W53": 0.17, "C70": -1.27, "H71": -0.5}, "work_function_eV": 3.91, "dipole_e_Å": 0.73}], "vibrations_at_its_top": {"method": "r²SCAN+rVV10, harmonic, with imaginary wavenumbers written as negative", "moving_atoms": "C7H16F3NSiW", "zero_point_energy_less_the_reactants_eV": -0.14, "wavenumbers_per_cm": [3108, 3100, 3087, 3080, 3060, 3045, 3018, 3015, 3008, 3007, 2974, 2966, 2938, 2852, 2837, 1716, 1497, 1480, 1462, 1454, 1448, 1437, 1433, 1423, 1416, 1393, 1374, 1369, 1313, 1273, 1245, 1224, 1211, 1180, 1152, 1112, 1108, 1100, 1080, 1051, 1040, 1030, 1008, 895, 877, 834, 812, 777, 744, 709, 691, 678, 630, 627, 599, 550, 527, 503, 472, 405, 375, 370, 361, 347, 336, 309, 280, 265, 247, 234, 206, 187, 171, 162, 155, 141, 138, 124, 122, 94, 88, 76, 55, 48, 32, 25, -939]}, "positions_Å": {"the saddle": "W49 3.64 5.16 12.77; W53 6.39 5.19 12.76; Si65 5.03 4.61 15.85; C66 5.02 5.10 17.67; H67 5.82 4.55 18.18; H68 4.09 4.87 18.19; H69 5.23 6.17 17.82; C70 6.63 5.29 15.19; H71 7.54 5.47 14.17; H72 6.74 6.31 15.58; H73 7.38 4.69 15.72; F74 5.38 0.48 17.80; C75 6.04 0.62 16.63; F76 7.23 0.00 16.79; F77 5.35 -0.09 15.71; C78 6.21 2.06 16.25; C79 4.88 2.74 15.90; H80 6.71 2.55 17.09; H81 6.90 2.08 15.39; H82 4.47 2.26 14.99; H83 4.14 2.51 16.67; C84 2.33 4.70 15.67; N85 3.54 5.36 15.11; C86 3.47 6.78 15.54; H87 2.30 3.64 15.39; H88 2.30 4.79 16.76; H89 1.43 5.19 15.27; H90 3.28 6.86 16.62; H91 2.62 7.27 15.03; H92 4.39 7.31 15.29", "the settled product": "W49 3.67 5.16 12.79; W53 6.42 5.20 12.66; W54 5.44 7.79 12.63; W57 9.18 5.13 12.65; W58 8.22 7.74 12.70; W62 10.96 7.73 12.66; Si65 5.64 5.59 15.68; C66 5.52 6.63 17.24; H67 6.54 6.87 17.58; H68 5.03 6.10 18.06; H69 5.01 7.58 17.08; C70 6.43 6.73 14.39; H71 9.50 6.83 13.76; H72 5.71 7.59 14.63; H73 7.38 7.10 14.85; F74 8.50 3.01 18.23; C75 8.94 3.35 16.99; F76 10.24 3.70 17.12; F77 8.90 2.23 16.24; C78 8.13 4.47 16.40; C79 6.66 4.09 16.18; H80 8.24 5.32 17.08; H81 8.61 4.73 15.45; H82 6.61 3.28 15.44; H83 6.24 3.70 17.11; C84 3.62 3.81 15.75; N85 3.93 5.14 15.18; C86 2.94 6.09 15.77; H87 4.28 3.04 15.34; H88 3.72 3.82 16.84; H89 2.59 3.54 15.50; H90 2.98 6.05 16.86; H91 1.94 5.80 15.44; H92 3.14 7.11 15.43"}}, {"sort": "scission of its Si–NMe₂ bond", "equation": "SiMe₂(C₂H₄CF₃)(NMe₂) → SiMe₂(C₂H₄CF₃)* + NMe₂*", "reacting_bonds": {"where_the_path's_search_began": "with the molecule's Si brought to a W atom bonded to ten W, and its N to a W atom bonded to ten W", "bonds_to_break": ["Si65–N85"], "pairs_that_the_search_drew_together": ["Si65–W53", "N85–W56"]}, "outcome": "One saddle was found on the path. The product has a lower form, which a learned potential found and DFT relaxed, and the way to it wasn't calculated. The reaction energy is that form's.", "doubts": ["Some of these results are doubtful; see the notes after them."], "values": [{"quantity": "barrier, from the bound molecule to the highest saddle", "eV": {"r²SCAN+rVV10": 0.61, "optB88-vdW": 0.89, "rev-vdW-DF2": 0.68, "RPBE": 1.12}, "agreement": "The slab's 3 methods with dispersion span 0.28 eV, or 46% of r²SCAN+rVV10's value."}, {"quantity": "energy of the highest saddle, from the reactants apart", "eV": {"r²SCAN+rVV10": -0.93, "optB88-vdW": -0.41, "rev-vdW-DF2": -0.53, "RPBE": 1.85}, "agreement": "The slab's 3 methods with dispersion agree on the sign, and span 0.52 eV, or 56% of r²SCAN+rVV10's value. RPBE, without dispersion, has the opposite sign to r²SCAN+rVV10."}, {"quantity": "reaction energy with all the products on the surface, from the reactants apart", "eV": {"r²SCAN+rVV10": -2.55, "optB88-vdW": -2.01, "rev-vdW-DF2": -2.14, "RPBE": -0.15}, "agreement": "The slab's 3 methods with dispersion agree on the sign, and span 0.54 eV, or 21% of r²SCAN+rVV10's value. RPBE, without dispersion, has the same sign as r²SCAN+rVV10."}], "states": [{"state": "the saddle", "is": "a saddle", "energy_eV": -0.93, "lengths_Å": {"Si65–N85": 2.15, "Si65–W53": 2.77, "N85–W56": 2.18}, "imaginary_wavenumber_per_cm": 61, "bonded_neighbours_Å": {"W53": "H82 2.08, C79 2.58, 10 W at 2.68 to 3.25, Si65 2.77", "W56": "N85 2.18, 10 W at 2.68 to 3.22", "Si65": "C70 1.90, C66 1.91, C79 2.01, N85 2.15, W53 2.77", "N85": "C86 1.45, C84 1.45, Si65 2.15, W56 2.18"}, "bader_charges_e": {"W53": 0.12, "W56": 0.31, "Si65": 2.17, "N85": -1.3, "sum over the atoms from the gas": -0.75}, "work_function_eV": 4.05, "dipole_e_Å": 0.65, "other_bonds_since_the_reactants": "W52–H71, W53–C79, W53–H82 and W60–H87 formed"}, {"state": "the settled product", "bonded_neighbours_Å": {"W53": "H69 2.15, C66 2.65, Si65 2.65, 10 W at 2.73 to 3.20", "W56": "N85 2.21, 10 W at 2.69 to 3.24", "Si65": "C70 1.91, C79 1.92, C66 1.92, W53 2.65, W54 2.71, W49 2.74", "N85": "C86 1.47, C84 1.48, W56 2.21, W55 2.21"}, "bader_charges_e": {"W53": 0.13, "W56": 0.28, "Si65": 1.81, "N85": -1.2}, "work_function_eV": 4.18, "dipole_e_Å": 0.57}], "notes_on_the_results": {"doubts": ["Another proposed path, which might be lower, came to nothing in DFT. It reacted in another way first.", "In the saddle the molecule comes within 2.5 Å of its periodic image, so the values are those of a crowded layer."]}}, {"sort": "a reaction in which its Si–C bond parts", "equation": "SiMe₂(C₂H₄CF₃)(NMe₂) → SiC₆H₁₃NF₃* + CH₃*", "reacting_bonds": {"where_the_path's_search_began": "as in a pose that reacted while it was relaxed", "bonds_to_break": ["Si65–C70"], "pairs_that_the_search_drew_together": ["C70–W54", "Si65–W54"]}, "outcome": "One saddle was found on the path. The product has a lower form, which a learned potential found and DFT relaxed, and the way to it wasn't calculated. The reaction energy is that form's.", "values": [{"quantity": "barrier, from the bound molecule to the highest saddle", "eV": {"r²SCAN+rVV10": 0.79, "optB88-vdW": 1.04, "rev-vdW-DF2": 0.83, "RPBE": 0.92}, "agreement": "The slab's 3 methods with dispersion span 0.25 eV, or 32% of r²SCAN+rVV10's value."}, {"quantity": "energy of the highest saddle, from the reactants apart", "eV": {"r²SCAN+rVV10": -0.74, "optB88-vdW": -0.26, "rev-vdW-DF2": -0.38, "RPBE": 1.66}, "agreement": "The slab's 3 methods with dispersion agree on the sign, and span 0.48 eV, or 65% of r²SCAN+rVV10's value. RPBE, without dispersion, has the opposite sign to r²SCAN+rVV10."}, {"quantity": "reaction energy with all the products on the surface, from the reactants apart", "eV": {"r²SCAN+rVV10": -3.19, "optB88-vdW": -2.54, "rev-vdW-DF2": -2.69, "RPBE": -0.5}, "agreement": "The slab's 3 methods with dispersion agree on the sign, and span 0.65 eV, or 20% of r²SCAN+rVV10's value. RPBE, without dispersion, has the same sign as r²SCAN+rVV10."}], "states": [{"state": "the saddle", "is": "a saddle", "energy_eV": -0.74, "lengths_Å": {"Si65–C70": 1.99, "C70–W54": 2.46, "Si65–W54": 2.79}, "imaginary_wavenumber_per_cm": 82, "bonded_neighbours_Å": {"W54": "H72 2.04, C70 2.46, 10 W at 2.69 to 3.21, Si65 2.79", "Si65": "C66 1.89, C79 1.94, C70 1.99, N85 1.91, W54 2.79", "C70": "H71 1.09, H73 1.09, H72 1.16, Si65 1.99, W54 2.46"}, "bader_charges_e": {"W54": 0.08, "Si65": 2.53, "C70": -0.76, "sum over the atoms from the gas": -0.46}, "work_function_eV": 4.51, "dipole_e_Å": 0.36, "other_bonds_since_the_reactants": "W53–H67, W54–H72 and W58–N85 formed"}, {"state": "the settled product", "bonded_neighbours_Å": {"W54": "Si65 2.55, 10 W at 2.69 to 3.17", "Si65": "N85 1.85, C66 1.91, C79 1.92, W54 2.55, W53 2.79", "C70": "H73 1.11, H71 1.12, H72 1.13, W49 2.27, W61 2.41, W50 2.42"}, "bader_charges_e": {"W54": 0.02, "Si65": 1.84, "C70": -0.6}, "work_function_eV": 4.12, "dipole_e_Å": 0.6}]}], "rates": {"about": "Rates are by transition-state theory, from each named method's energies on r²SCAN+rVV10's structures, with a value for each temperature. The spread is the range of the methods' logarithms. rev-vdW-DF2 and optB88-vdW are close kin, so their agreement shows little. Gases are ideal, with their translation, rigid rotation, symmetry number and spin. Calculated vibrations are r²SCAN+rVV10's harmonic ones, of the whole molecule and of the surface's light atoms that it engages. A small imaginary one counts as real, and any under 50 cm⁻¹ is raised to that. Estimated vibrations come from a rule of ours, which turns a gas's rigid motions into soft vibrations and is fitted to calculated ones, so their prefactors are only typical ones. On 919 calculated states, most of them outside that fit, it misses the free energy's thermal part by 12% on average (about 13-fold in a rate at 280 °C), and by far more with bulky ligands, so it's shifted to match a like calculated state where there is one. Every site is taken to cover 0.2 nm², to match the calculated one, to ignore its neighbours and to trap each molecule that strikes it while it's empty. Desorption follows from that by detailed balance. “At once” marks a constant over kT/h, about 10¹³ s⁻¹, where this theory fails and no spread is given. A reaction's rate is how fast an unreacted site is converted for good, if that were its only reaction. A product can fall back until its by-product leaves, or until a further step uses it up, which is assumed to take a second. Only the time that a site spends unreacted is counted, so a rate can exceed that step's. An H atom that splits off an arriving molecule on a metal is assumed not to return. The rate includes the wait for a molecule, so it can't exceed the collisions, and methods that all reach that limit may still differ on the barrier. Tunnelling, other conformers and a weakly bound molecule's free gliding are left out, so the spread isn't the whole error. These are single steps on an ideal face, and not rates of growth.", "celsius": [150, 250, 350, 450], "gas_pressure_Pa": 10, "log10_collisions_with_a_site_per_second": [4.3, 4.2, 4.2, 4.1], "the_whole_molecule": {"vibrations": "calculated", "entropy_of_adsorption_J_per_mol_K_at_250_C_and_1_bar": -232, "desorption": {"log10_prefactor_per_second_at_250_C": 20.1, "arrhenius_activation_energy_eV_at_250_C": {"r²SCAN+rVV10": 1.5, "rev-vdW-DF2": 1.17, "optB88-vdW": 1.26}, "log10_rate_constant_per_second": {"r²SCAN+rVV10": [2.3, 5.7, 8.0, 9.6], "rev-vdW-DF2": [6.1, 8.8, 10.6, 11.9], "optB88-vdW": [5.0, 7.9, 9.9, 11.2], "spread": [3.8, 3.1, 2.6, 2.3]}}, "log10_share_of_sites_taken_if_it_did_not_react": {"r²SCAN+rVV10": [0.0, -1.5, -3.8, -5.5], "rev-vdW-DF2": [-1.9, -4.6, -6.4, -7.8], "optB88-vdW": [-0.8, -3.7, -5.7, -7.1], "spread": [1.9, 3.1, 2.6, 2.3]}}, "reactions": [{"equation": "SiMe₂(C₂H₄CF₃)(NMe₂) → C₇H₁₅F₃NSi* + H*, by C–H scission", "note": "By r²SCAN+rVV10 at 450 °C its H could return within a second, so its rate holds only if that H is carried off.", "vibrations": "calculated", "over_its_transition_state_from_the_bound_molecule": {"log10_prefactor_per_second_at_250_C": 12.3, "arrhenius_activation_energy_eV_at_250_C": {"r²SCAN+rVV10": 0.21, "rev-vdW-DF2": 0.23, "optB88-vdW": 0.32}, "log10_rate_constant_per_second": {"r²SCAN+rVV10": [9.8, 10.3, 10.6, 10.9], "rev-vdW-DF2": [9.6, 10.1, 10.4, 10.7], "optB88-vdW": [8.5, 9.2, 9.7, 10.1], "spread": [1.3, 1.1, 0.9, 0.8]}}, "log10_reverse_rate_constant_per_second": {"r²SCAN+rVV10": [-2.9, 0.2, 2.4, 3.9], "rev-vdW-DF2": [-1.6, 1.3, 3.3, 4.7], "optB88-vdW": [-0.9, 1.9, 3.8, 5.1], "spread": [2.0, 1.7, 1.4, 1.2]}, "log10_chance_that_a_colliding_molecule_reacts_before_it_leaves": {"r²SCAN+rVV10": [0.0, 0.0, 0.0, 0.0], "rev-vdW-DF2": [0.0, 0.0, -0.4, -1.2], "optB88-vdW": [0.0, 0.0, -0.4, -1.2], "spread": [0.0, 0.0, 0.4, 1.2]}, "log10_rate_per_site_per_second_if_it_were_the_only_reaction": {"r²SCAN+rVV10": [4.3, 4.2, 4.2, 4.1], "rev-vdW-DF2": [4.3, 4.2, 3.8, 2.9], "optB88-vdW": [4.3, 4.2, 3.8, 3.0], "spread": [0.0, 0.0, 0.4, 1.2]}}, {"equation": "SiMe₂(C₂H₄CF₃)(NMe₂) → SiMe₂(C₂H₄CF₃)* + NMe₂*", "note": "By r²SCAN+rVV10 at 450 °C its product mostly falls back, so its rate rests on the assumed further step, and would be higher if that is quicker, as when its parts move apart on the metal or one of them desorbs.", "vibrations": "calculated and estimated", "over_its_transition_state_from_the_bound_molecule": {"log10_prefactor_per_second_at_250_C": 11.8, "log10_rate_constant_per_second": {"r²SCAN+rVV10": [5.7, 6.9, 7.7, 8.3], "rev-vdW-DF2": [4.9, 6.2, 7.1, 7.8], "optB88-vdW": [2.3, 4.1, 5.4, 6.3], "spread": [3.4, 2.8, 2.3, 2.0]}}, "log10_rate_per_site_per_second_if_it_were_the_only_reaction": {"r²SCAN+rVV10": [4.2, 4.2, 3.5, 0.9], "rev-vdW-DF2": [3.0, 1.6, 0.3, -2.0], "optB88-vdW": [1.5, 0.4, -0.8, -2.8], "spread": [2.7, 3.8, 4.3, 3.7]}}, {"equation": "SiMe₂(C₂H₄CF₃)(NMe₂) → SiC₆H₁₃NF₃* + CH₃*", "vibrations": "calculated and estimated", "over_its_transition_state_from_the_bound_molecule": {"log10_prefactor_per_second_at_250_C": 12.3, "log10_rate_constant_per_second": {"r²SCAN+rVV10": [3.5, 5.2, 6.3, 7.2], "rev-vdW-DF2": [3.1, 4.9, 6.1, 6.9], "optB88-vdW": [0.6, 2.8, 4.4, 5.5], "spread": [2.9, 2.4, 1.9, 1.7]}}, "log10_rate_per_site_per_second_if_it_were_the_only_reaction": {"r²SCAN+rVV10": [3.4, 3.6, 2.5, 1.7], "rev-vdW-DF2": [1.2, 0.2, -0.4, -0.8], "optB88-vdW": [-0.2, -0.9, -1.3, -1.6], "spread": [3.6, 4.5, 3.8, 3.3]}}]}, "run_times": ["placing of the adsorbate's starts, by geometry alone: 5 s on 4 vCPUs (AMD EPYC).", "relaxations with a learned potential, and not DFT, 2 runs (92 atoms): 2 to 31 s each on one shared H100.", "anneals by molecular dynamics, and relaxations with a learned potential, and not DFT, 4 runs (92 atoms): 27 to 59 s each on one shared H100.", "search for poses with the learned potential PET-MAD-S 1.6.0 and D3 (92 atoms): 1,325 s on 16 vCPUs (AMD EPYC).", "r²SCAN+rVV10 relaxation, with the learned potential PET-MAD choosing the steps, 10 runs (64 to 92 atoms): 270 to 2,762 s each on 16 vCPUs (AMD EPYC, Intel Xeon).", "r²SCAN+rVV10 single point, with a search for lower electronic states, 14 runs (64 to 92 atoms): 743 to 3,468 s each on 16 vCPUs (AMD EPYC, Intel Xeon).", "r²SCAN+rVV10 relaxation of a molecule in the DFT code, with the learned potential PET-MAD choosing the steps (28 atoms): 38 s on 16 vCPUs (AMD EPYC).", "r²SCAN+rVV10 single point of a molecule in the DFT code, with a search for lower electronic states (28 atoms): 46 s on 16 vCPUs (AMD EPYC).", "search for the step's paths with the learned potential PET-MAD and D3(BJ), 2 runs (92 atoms): 958 to 3,448 s each on 16 vCPUs (AMD EPYC).", "r²SCAN+rVV10 search for saddles and their ends in the DFT code, with the learned potential PET-MAD choosing the steps, 3 runs (92 atoms): 2,778 to 4,817 s each on 32 vCPUs (AMD EPYC, Intel Xeon).", "rev-vdW-DF2 single point, with a search for lower electronic states, 5 runs (64 to 92 atoms): 433 to 1,930 s each on 16 vCPUs (AMD EPYC, Intel Xeon).", "optB88-vdW single point, with a search for lower electronic states, 5 runs (64 to 92 atoms): 394 to 1,435 s each on 16 vCPUs (AMD EPYC, Intel Xeon).", "RPBE single point, with a search for lower electronic states, 5 runs (64 to 92 atoms): 365 to 1,850 s each on 16 vCPUs (AMD EPYC, Intel Xeon).", "rev-vdW-DF2 single point of a molecule in the DFT code, with a search for lower electronic states (28 atoms): 48 s on 16 vCPUs (Intel Xeon).", "optB88-vdW single point of a molecule in the DFT code, with a search for lower electronic states (28 atoms): 66 s on 16 vCPUs (AMD EPYC).", "RPBE single point of a molecule in the DFT code, with a search for lower electronic states (28 atoms): 12 s on 16 vCPUs (AMD EPYC).", "rev-vdW-DF2 single points on 3 structures in the DFT code, with a search for lower electronic states, 3 runs (92 atoms): 1,391 to 5,301 s each on 16 vCPUs (AMD EPYC, Intel Xeon).", "optB88-vdW single points on 3 structures in the DFT code, with a search for lower electronic states, 3 runs (92 atoms): 1,293 to 4,776 s each on 16 vCPUs (AMD EPYC, Intel Xeon).", "RPBE single points on 3 structures in the DFT code, with a search for lower electronic states, 3 runs (92 atoms): 1,193 to 1,867 s each on 16 vCPUs (AMD EPYC, Intel Xeon).", "r²SCAN+rVV10 force constants by finite differences in the DFT code, 11 runs (28 to 92 atoms): 1,099 to 19,161 s each on 16 vCPUs (AMD EPYC, Intel Xeon)."]}